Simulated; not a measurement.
{"formula": "Mg4SnBiN", "space_group": "Cmcm", "property": "band gap", "method": {"name": "HSE06, without phonons or spin–orbit coupling, but for the values that name the coupling", "program": "dft", "known_error": "In our tests HSE06 closed several narrow gaps, of up to 0.3 eV, and an optical one of 0.75 eV. A zero can also be false where the real crystal has a lower symmetry."}, "notes": ["The calculation keeps the crystal's symmetry, so it could miss a gap that needs orbitals or charges to order, or atoms to pair."], "values": {"band_gap_eV": 0.0, "band_gap_with_spin_orbit_eV": 0.0}, "structure": {"cell": {"a": 6.125, "b": 15.018, "c": 6.081}, "sites": [["Mg", "4c", 0, 0.1069, 0.25], ["Mg", "4c", 0, 0.3918, 0.25], ["Mg", "8d", 0.25, 0.25, 0], ["Sn", "4c", 0, 0.9117, 0.25], ["Bi", "4c", 0, 0.5929, 0.25], ["N", "4c", 0, 0.2488, 0.25]], "relaxed_in": "r²SCAN", "starting_structure": "a calculated one from the Alexandria database"}, "ground_state": {"method": "r²SCAN", "program": "dft", "energy_above_hull_meV_per_atom": 131, "band_gap_eV": 0.0, "band_gap_with_spin_orbit_eV": 0.0, "magnetic_order": "none"}, "notes_on_the_results": {"notes": ["When HSE06 is made self-consistent with spin–orbit coupling, there is still no gap."]}, "run_times": {"this_property": ["HSE06 single point with band energies (14 atoms, 75 k-points, bands at 14 k-points): 53 s on 16 vCPUs (Intel Xeon).", "r²SCAN+SOC single point with band energies (14 atoms, 120 k-points, with a search for the band edges over many further k-points): 54 s on 16 vCPUs (Intel Xeon).", "HSE06+SOC single point with band energies (14 atoms, 75 k-points, bands at 5 k-points): 5.9 min on 32 vCPUs (Intel Xeon).", "Together these used 3.6 vCPU-hours."]}}